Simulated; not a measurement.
{"formula": "AuSnAs2", "space_group": "C2/m", "property": "electric field gradients and quadrupole couplings", "method": {"name": "r²SCAN", "program": "dft", "known_error": "These runs use's own PAW data, which differ from the ground state's."}, "notes": ["The gradients are for atoms at rest. Vzz is the tensor's principal value of largest size. A coupling is the size of eQVzz/h, for the isotope's tabulated quadrupole moment Q (Stone, IAEA, INDC(NDS)-0833, 2021).", "Spin–orbit coupling is left out, which can move the gradients at and beside Au and Sn. In our tests it moved some heavy elements' by next to nothing, and Bi's in Bi₂Se₃ by over half."], "caution": "Some of these results are doubtful; see the notes after them.", "structure": {"cell": {"a": 11.521, "b": 3.659, "c": 4.52, "beta": 108.84}, "sites": [["Au", "2a", 0, 0, 0], ["Sn", "2d", 0, 0.5, 0.5], ["As", "4i", 0.2338, 0, 0.1657]], "relaxed_in": "r²SCAN", "starting_structure": "a calculated one from the Alexandria database"}, "values": {"sites": {"Au": {"Vzz_1e21_V_per_m2": -20.6, "asymmetry": 0.57, "Vzz_axis": "towards a neighbouring As", "isotope": "197Au", "quadrupole_coupling_size_MHz": 273, "highest_NQR_line_MHz": 144}, "Sn": {"Vzz_1e21_V_per_m2": 12.5, "asymmetry": 0.75}, "As": {"Vzz_1e21_V_per_m2": -9.84, "asymmetry": 0.65, "isotope": "75As", "quadrupole_coupling_size_MHz": 74.0, "highest_NQR_line_MHz": 39.5}}}, "ground_state": {"method": "r²SCAN", "program": "dft", "energy_above_hull_meV_per_atom": 11, "magnetic_order": "none"}, "notes_on_the_results": {"notes": ["By Löwdin's projections in the DFT code, Au's d orbitals hold 9.57 electrons, and dxy + dx²−y² − (dxz + dyz)/2 − dz² is +0.09, with z along the axis of Vzz. These counts move charge from anions to cations, so they compare only between sites with like neighbours, and to about 0.03 electron. A positive imbalance makes Vzz more positive, but uneven p orbitals, which aren't counted, often outweigh it.", "The gradient at Au is less sure than the known error says. Those of linear gold(I) were 11 to 38% too small, and those of square-planar gold(III) up to 1.9 mm/s off, most of all where the measured one is near zero.", "At Sn and As, a coarser mesh of k-points may change the gradient by up to a quarter, or by 0.04 × 10²¹ V/m² where it is small."]}, "run_times": {"this_property": ["r²SCAN single point with electric field gradients (4 atoms, 11,979 k-points): 50 s on 16 vCPUs (Intel Xeon).", "r²SCAN single point with electric field gradients on a coarser k-mesh as a check (4 atoms, 4,608 k-points): 2.9 min on 4 vCPUs (Intel Xeon).", "r²SCAN single point (4 atoms, 2,700 k-points): 18 s on 16 vCPUs (AMD EPYC).", "Together these used 30 vCPU-minutes."]}}